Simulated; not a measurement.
{"formula": "MgZnO2", "space_group": "Pna2_1", "property": "spontaneous polarisation and its reversal", "method": {"name": "r²SCAN, by the Berry phase along a path from a relaxed non-polar structure, at 0 K", "program": "The DFT code, with our own scripts for that structure, the path, the branch and the barrier", "known_error": "In our tests on 22 ferroelectric phases, the polarisation at 0 K was typically 28% from the one measured at finite temperature and usually too high, by half or more in all five with barriers under 5 meV per atom. At worst it was 6.6 times the measured one in SrBi₂Ta₂O₉ and 3.5 times in Sn₂P₂S₆, or 1.9 and 2.3 times other published values, which we took up only after seeing those misses. No measurement tests the barrier or the field."}, "notes": ["The polarisation is the change from the reference, a non-polar structure halfway to the reversed crystal, on the one branch that the Berry phase follows over 7 points of a path from there to the crystal, which are interpolated and not relaxed. It is the charge that this route carries, and one that moves other atoms, or turns whole molecules, can give another size or the opposite sign.", "The reference was relaxed with its symmetry held, and is given with its own axes, origin and order of sites.", "The shifts of the crystal's sites run from the reference to the crystal, and are measured from the mean of the O atoms.", "The ideal field comes from the path's steepest slope of the energy against the polarisation, with the whole crystal turning over at once. Real crystals switch at far lower fields, by moving the walls between domains, if they don't break down first.", "Of six far references that were found, DFT was given only the two that a learned potential, PET-OMat, chose after relaxing each itself. No value here is the potential's.", "The remaining notes are on the crystal's structure and ground state.", "The gap in r²SCAN is typically 20 to 30% too narrow, by our tests."], "caution": "Some of these results are doubtful; see the notes after them.", "structure": {"cell": {"a": 5.644, "b": 6.494, "c": 5.154}, "sites": [["Mg", "4a", 0.0863, 0.1249, 0], ["Zn", "4a", 0.0825, 0.6251, -0.0002], ["O", "4a", 0.083, 0.1232, 0.6164], ["O", "4a", 0.0825, 0.6267, 0.6142]], "relaxed_in": "r²SCAN", "starting_structure": "a calculated one from the Alexandria database"}, "values": {"spontaneous_polarisation_μC_per_cm2": 80.8, "switching_barrier_upper_bound_meV_per_atom": 27.7, "polar_well_depth_upper_bound_meV_per_atom": 9.2, "ideal_switching_field_upper_bound_MV_per_cm": 17.7, "its_components_along_the_axes_μC_per_cm2": {"c": -80.8}, "quanta_between_branches_μC_per_cm2": {"c": 43.7}, "shifts_along_the_polarisation_Å": {"Mg": 0.59, "Zn": 0.6, "O1": -0.01, "O2": 0.01}, "reference_band_gap_eV": 2.13, "reference_energy_above_the_crystal_meV_per_atom": 9.2, "reference_structure": {"space_group": "Pnma", "cell": {"a": 6.012, "b": 4.283, "c": 6.924}, "sites": [["Mg", "4c", 0.0866, 0.25, 0.1259], ["Zn", "4c", 0.0813, 0.25, 0.6249], ["O", "4c", 0.4163, 0.25, 0.6224], ["O", "4c", 0.4176, 0.25, 0.1268]]}}, "ground_state": {"method": "r²SCAN", "program": "dft", "energy_above_hull_meV_per_atom": 52, "magnetic_order": "none"}, "notes_on_the_results": {"notes": ["The path has a hump, 48% of the way from the crystal to the reference. It may be far smaller or absent on a better path, and another route could be easier. Without the hump, the barrier would be the reference's own height.", "The path has a gap at every point that was calculated.", "The search went on to far references, which take a large shear, or a shift of over 1.2 Å for some atom or 0.56 Å as a root mean square. Their paths' values are printed only for comparison, since a real crystal may well not switch by so long a route.", "A far one, in space group P2/m, lies 186 meV per atom above the crystal. Its unrelaxed path's barrier is 238 meV per atom, and it carries 80.8 μC/cm².", "A far one, in space group P2/c, lies 254 meV per atom above the crystal. Its unrelaxed path's barrier is 328 meV per atom, and it carries 6.6 μC/cm²."]}, "run_times": {"this_property": ["r²SCAN relaxation, 2 runs (16 atoms, 48 k-points): 8 s (2 steps) and 12 s (8 steps) on 4 vCPUs (AMD EPYC).", "r²SCAN relaxation, 4 runs (16 atoms): from 5 s (54 k-points, 2 steps) to 9 s (48 k-points, 11 steps) on 16 vCPUs (AMD EPYC), summing to 30 s.", "r²SCAN single point (16 atoms, 210 k-points): 12 s on 4 vCPUs (AMD EPYC).", "r²SCAN single point, 2 runs (16 atoms): 6 s (210 k-points) and 10 s (240 k-points) on 16 vCPUs (AMD EPYC).", "r²SCAN single point with band energies, 3 runs (16 atoms): from 6 s (48 k-points, bands at 88 k-points) to 9 s (54 k-points, bands at 127 k-points) on 16 vCPUs (AMD EPYC), summing to 24 s.", "r²SCAN single point with band energies, 3 runs (16 atoms): from 7 s (48 k-points, bands at 18 k-points) to 16 s (54 k-points, bands at 5 k-points) on 4 vCPUs (AMD EPYC), summing to 32 s.", "r²SCAN single point with Berry-phase polarisation, 9 runs (16 atoms): from 39 s (240 k-points) to 2.4 min (288 k-points) on 4 vCPUs (AMD EPYC), summing to 13 min.", "r²SCAN single point with Berry-phase polarisation, 20 runs (16 atoms): from 25 s (252 k-points) to 54 s (288 k-points) on 16 vCPUs (AMD EPYC), summing to 13 min.", "The learned potential PET-OMat, screening of polarisation-switching paths (16 atoms, 6 paths): 32 s on 4 vCPUs (AMD EPYC).", "Together these used 4.8 vCPU-hours."]}}